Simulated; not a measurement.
{"reaction": "AlHEt2 → AlHEt + Et", "what": "Loss of Et from diethylhydridoaluminium as a radical, in the gas", "ligands": {"Et": "ethyl"}, "about": "Each species is calculated as one uncharged molecule in vacuum, in its lowest form found, whatever its form in a real solid, liquid or vapour. Molecules are chosen to fill series, and some have never been made.", "series": ["Loss of Et from MHEt2 as a radical, in the gas", "Loss of X from AlHX2 as a radical, in the gas", "Loss of Et from AlEt2Z as a radical, in the gas", "Loss of Et from AlEtₙH₃₋ₙ as a radical, in the gas"], "method": {"program": "The DFT code, in Gaussian basis sets, with all electrons and scalar relativity (X2C).", "structures": "Shapes, conformers and spins were searched with the learned potential OrbMol-v2. The lowest few of each spin were then relaxed in PBE0-D3(BJ), which also gave the harmonic vibrations. That used x2c-TZVPPall on C and H, and the energies' basis on other atoms.", "energies": "Single points on those structures, each with a search for lower electronic states, in x2c-TZVPPall (quadruple zeta from K on) with added diffuse functions, and with no counterpoise correction. Open shells are unrestricted, and so is a singlet where that lowers it. Each species has the spin that is lowest in ωB97M-V, which is the main method. ωB97M(2) is a double hybrid.", "CCSD(T)": "On restricted Hartree–Fock orbitals, in x2c-TZVPPall, plus MP2's change on going to x2c-QZVPPall with added diffuse functions. Hf to Hg instead have cc-pwCVTZ-PP and cc-pwCVQZ-PP, with core potentials. The valence is correlated, with any shells just under it, and the rest is frozen. It isn't extrapolated to a complete basis.", "thermal_terms": "An ideal gas at 1 bar, of rigid rotors with PBE0-D3(BJ)'s unscaled harmonic vibrations. The entropy of modes under about 100 cm⁻¹ is damped by Grimme's formula. Only one conformer counts, so entropies and free energies of floppy molecules are rough. All the methods share these terms, and the spin–orbit shift.", "charges_and_bond_orders": "Intrinsic charges and spin populations come from the DFT code's own form of intrinsic atomic orbitals, and bond orders are Wiberg–Mayer indices in similar orbitals.", "spin_orbit_coupling": "Only degenerate radicals' first-order lowering is counted, from their PBE0 orbitals, or for a free atom from the DFT code's built-in PBE atom."}, "check_against_measurements": "This reaction counts as unchecked, as the check had too few cases like it. On 36 measured main-group bond enthalpies (nearly all to H, halogens or alkyls, and none of them to Ga or In), ωB97M-V is off by a mean of 10 kJ/mol (3.1%), and passes the marks that were set beforehand.", "check_of_the_search": "Of 139 random reactions that were searched again, with 2.5 times the effort and other random starts, 0 of 263 species and 2 of 32 saddles came out over 4 kJ/mol lower. The largest fall in a barrier was 41 kJ/mol (13%). The reaction enthalpies moved by a mean of 0.1 kJ/mol (0.04%). That leaves out 1 whose repeat hadn't ended.", "products_less_reactants": {"enthalpy_at_298_K_kJ_per_mol": {"ωB97M-V": 327.9, "PBE0-D3(BJ)": 302.2, "r²SCAN-D4": 289.5, "ωB97M(2)": 325.2, "CCSD(T)": 319.2}, "agreement": "The 5 values agree on its sign. They span 38 kJ/mol, or 12% of ωB97M-V's.", "its_parts_kJ_per_mol": {"ωB97M-V electronic energy": 341.4, "spin–orbit shift": 0.0, "PBE0-D3(BJ) zero-point energy": -16.9, "heating to 298 K": 3.5}, "PBE0-D3(BJ)_entropy_at_298_K_J_per_mol_K": 182, "ωB97M-V_Gibbs_energy_at_1_bar_kJ_per_mol": {"298 K": 274, "500 K": 235, "700 K": 196}, "D3(BJ)_dispersion's_part_of_PBE0's_value_kJ_per_mol": 6.9}, "the_broken_bond_in_PBE0-D3(BJ)": {"ligand": "Et", "distances_Å": {"Al–C": 1.962}, "bond_order": 0.83, "relaxed_force_constant_N_per_m": 220, "ligand's_intrinsic_charge_e": -0.37, "ligand's_Bader_charge_e": -0.75, "electronic_energy_to_part_the_unrelaxed_fragments_kJ_per_mol": 356, "their_relaxation_afterwards_kJ_per_mol": {"the rest": -1, "the ligand": -40}}, "ceilings_on_the_rate": {"method": "A rough ceiling, as no path was searched: the equilibrium constant, times the rate at which the two products would rejoin if every collision of hard spheres 5 Å across did so, and at most kT/h. A barrier to rejoining, a change of spin or the need to line up makes the real rate lower, perhaps by powers of ten. It's the forward rate alone, in the high-pressure limit, so a small molecule at a reactor's pressure can be far slower, and a surface far faster. The rates aren't checked against measurements, and an error of 10 kJ/mol changes one 8-fold at 300 °C. The methods share their entropies, whose error can be tenfold too, and isn't in the spread.", "200 °C": {"log10_of_the_rate_per_s": {"ωB97M-V": -16.6, "PBE0-D3(BJ)": -13.7, "r²SCAN-D4": -12.3, "ωB97M(2)": -16.3, "CCSD(T)": -15.6}, "spread_across_methods_in_powers_of_ten": 4.2, "in_ωB97M-V": {"set_by": "the products' parting", "ΔH_kJ_per_mol": 328, "log10_of_the_prefactor_of_exp(−ΔH/RT)_per_s": 19.6}}, "300 °C": {"log10_of_the_rate_per_s": {"ωB97M-V": -10.2, "PBE0-D3(BJ)": -7.9, "r²SCAN-D4": -6.7, "ωB97M(2)": -10.0, "CCSD(T)": -9.4}, "spread_across_methods_in_powers_of_ten": 3.5, "in_ωB97M-V": {"set_by": "the products' parting", "ΔH_kJ_per_mol": 327, "log10_of_the_prefactor_of_exp(−ΔH/RT)_per_s": 19.6}}, "400 °C": {"log10_of_the_rate_per_s": {"ωB97M-V": -5.8, "PBE0-D3(BJ)": -3.8, "r²SCAN-D4": -2.8, "ωB97M(2)": -5.5, "CCSD(T)": -5.1}, "spread_across_methods_in_powers_of_ten": 3.0, "in_ωB97M-V": {"set_by": "the products' parting", "ΔH_kJ_per_mol": 326, "log10_of_the_prefactor_of_exp(−ΔH/RT)_per_s": 19.5}}}, "species": [{"species": "AlHEt2", "name": "diethylhydridoaluminium", "formula": "C4H11Al", "spin": "singlet", "starts_relaxed": {"by the learned potential": 32, "by DFT, until clearly higher": 3}, "in_PBE0-D3(BJ)": {"bonds_to_the_centre": [{"ligand": "H", "count": 1, "distances_Å": {"Al–H": 1.596}, "bond_order": 0.91, "relaxed_force_constant_N_per_m": 200, "ligand's_intrinsic_charge_e": -0.24}, {"ligand": "Et", "count": 2, "distances_Å": {"Al–C": 1.962}, "bond_order": 0.83, "relaxed_force_constant_N_per_m": 220, "ligand's_intrinsic_charge_e": -0.37}], "angles_degrees": {"C–Al–C": [121], "C–Al–H": [119, 120]}, "centre's_charge_e": {"intrinsic": 0.98, "Bader": 2.25}, "dipole_moment_D": 0.69, "highest_filled_level_eV": -7.09, "orbital_gap_eV": 6.18, "zero_point_energy_kJ_per_mol": 354.6, "entropy_at_298_K_J_per_mol_K": 377, "strongest_harmonic_infrared_bands_[cm⁻¹,km/mol]": [[645, 105], [697, 264], [1872, 248], [3033, 103], [3105, 66]], "atoms_Å": "Al 0.000 0.000 0.000; H -1.442 -0.473 0.495; C 1.556 1.978 -1.589; C 0.151 1.606 -1.116; H 1.564 2.887 -2.196; H 2.000 1.184 -2.195; H 2.234 2.145 -0.749; H -0.520 1.482 -1.976; H -0.292 2.438 -0.552; C 1.362 -2.287 1.338; C 1.594 -1.017 0.522; H 0.750 -3.009 0.792; H 2.296 -2.790 1.602; H 0.834 -2.075 2.271; H 2.157 -1.247 -0.392; H 2.253 -0.329 1.070"}}, {"species": "AlHEt", "name": "ethylhydridoaluminium", "formula": "C2H6Al", "spin": "doublet", "⟨S²⟩_in_ωB97M-V": 0.751, "starts_relaxed": {"by the learned potential": 24, "by DFT, until clearly higher": 2}, "in_PBE0-D3(BJ)": {"bonds_to_the_centre": [{"ligand": "H", "count": 1, "distances_Å": {"Al–H": 1.609}, "bond_order": 0.92, "relaxed_force_constant_N_per_m": 185, "ligand's_intrinsic_charge_e": -0.22}, {"ligand": "Et", "count": 1, "distances_Å": {"Al–C": 1.974}, "bond_order": 0.88, "relaxed_force_constant_N_per_m": 200, "ligand's_intrinsic_charge_e": -0.35}], "angles_degrees": {"C–Al–H": [117]}, "centre's_charge_e": {"intrinsic": 0.57, "Bader": 1.46}, "centre's_intrinsic_spin_population": 0.84, "dipole_moment_D": 0.71, "highest_filled_level_eV": -5.24, "orbital_gap_eV": 3.26, "zero_point_energy_kJ_per_mol": 181.9, "entropy_at_298_K_J_per_mol_K": 303, "strongest_harmonic_infrared_bands_[cm⁻¹,km/mol]": [[506, 26], [618, 123], [1800, 288], [3036, 59], [3110, 30]], "atoms_Å": "Al 0.000 0.000 0.000; H 0.256 0.857 -1.338; C 0.656 -0.116 2.947; C 0.888 0.638 1.643; H -0.402 -0.133 3.218; H 0.979 -1.157 2.872; H 1.197 0.333 3.784; H 1.959 0.674 1.398; H 0.588 1.691 1.741"}}, {"species": "Et", "name": "ethyl radical", "formula": "C2H5", "smiles": "[CH2]C", "spin": "doublet", "⟨S²⟩_in_ωB97M-V": 0.753}], "run_times": ["search over shapes, conformers and spins, with the learned potential OrbMol-v2, 3 runs (7 to 16 atoms): 14 to 90 s each on 4 vCPUs (AMD EPYC, Intel Xeon).", "PBE0-D3(BJ) relaxations and vibrations, in the DFT code, 3 runs (7 to 16 atoms): 20 to 101 s each on 4 vCPUs (AMD EPYC).", "single points in four functionals, with PBE0's charges and bond orders, in the DFT code, 3 runs (7 to 16 atoms): 19 to 64 s each on 4 vCPUs (AMD EPYC).", "CCSD(T) in a triple-zeta basis, and MP2 in a quadruple-zeta one, in the DFT code (16 atoms): 39 s on 16 vCPUs (AMD EPYC).", "CCSD(T) in a triple-zeta basis, and MP2 in a quadruple-zeta one, in the DFT code (9 atoms): 32 s on 8 vCPUs (AMD EPYC).", "CCSD(T) in a triple-zeta basis, and MP2 in a quadruple-zeta one, in the DFT code (7 atoms): 9 s on 4 vCPUs (AMD EPYC).", "PBE0-D3(BJ) single points of the two unrelaxed fragments, in the DFT code (9 atoms): 8 s on 4 vCPUs (AMD EPYC)."]}